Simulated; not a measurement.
{"formula": "KSrP", "space_group": "Pnma", "property": "effective masses", "method": {"name": "r²SCAN+rVV10 without spin–orbit coupling or phonons, as the bare bands' conductivity masses, averaged over each edge's carriers at 300 K", "program": "The DFT code and BoltzTraP2 26.3.1", "known_error": "In our tests against HSE06 with spin–orbit coupling, r²SCAN's mean masses were 8% off for the electrons of 12 semiconductors and 13% off for the holes of nine, which were mostly too light."}, "notes": ["A carrier's mass is the harmonic mean over directions.", "The distance to the next band is the least at one k-point, among the states within 0.1 eV of the edge.", "The remaining notes are on the crystal's structure and ground state.", "The gap in r²SCAN+rVV10 is typically 20 to 30% too narrow, by our tests."], "values": {"electron_mass_mₑ": 0.28, "electron_masses_by_direction_mₑ": {"along a": 0.23, "along b": 0.3, "along c": 0.32}, "electron_density_of_states_mass_mₑ": 0.27, "effective_density_of_conduction_states_at_300_K_per_cm3": 3.6e+18, "conduction_bottom_at": "Γ", "distance_to_the_next_conduction_band_eV": 0.52, "hole_mass_mₑ": 2.6, "hole_masses_by_direction_mₑ": {"along b": 1.4, "along c": 3.3, "along a": 7.7}, "hole_density_of_states_mass_mₑ": 3.1, "effective_density_of_valence_states_at_300_K_per_cm3": 1.3e+20, "valence_top_at": "Γ", "distance_to_the_next_valence_band_eV": 0.0}, "structure": {"cell": {"a": 8.366, "b": 5.084, "c": 8.844}, "sites": [["K", "4c", 0.0144, 0.25, 0.1736], ["Sr", "4c", 0.1537, 0.25, 0.5862], ["P", "4c", 0.2887, 0.25, 0.9038]], "relaxed_in": "r²SCAN+rVV10", "starting_structure": "a calculated one from the Open Quantum Materials Database"}, "ground_state": {"method": "r²SCAN+rVV10", "program": "dft", "energy_above_hull_meV_per_atom": 0, "magnetic_order": "none"}, "run_times": {"this_property": ["r²SCAN+rVV10 single point with band energies, 6 runs (12 atoms, 24 k-points): from 4 s (bands at 36 k-points) to 25 s (bands at 252 k-points) on 16 vCPUs, summing to 75 s.", "BoltzTraP2, band interpolation and Boltzmann transport (12 atoms, 9 bands, 548 irreducible k-points): 13 s on 4 vCPUs (AMD EPYC).", "Together these used 21 vCPU-minutes."]}}